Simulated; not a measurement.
{"conductor": "Ti (hcp)", "boundary": "(30-31)[1-210] symmetric tilt boundary", "disorientation_deg": 21, "series": ["The resistance of grain boundaries in Ti (hcp): symmetric tilt about [1-210]", "The resistance of grain boundaries in Ti (hcp): twins by 180° about the boundary's normal", "The resistance of the (30-31)[1-210] symmetric tilt boundary in hcp conductors"], "method": "Landauer transmission at zero bias between two semi-infinite perfect crystals, from plane-wave PAW DFT in our DFT code, in r²SCAN, PBEsol and LDA, all on one structure. The junction's potential comes from a slab of 130 atoms, with about 15 Å or more of each crystal, k-points that span 38 Å or more, a Gaussian smearing of 0.1 eV and no search for lower electronic states. Each crystal's potential comes from a bulk run of its own. The plane waves fade out smoothly around 360 eV in r²SCAN, 330 eV in PBEsol and 360 eV in LDA. The conductance per area, G, is averaged over the electrons' energies at 300 K, with the atoms at rest, and is summed over 414 inequivalent k-points in r²SCAN, which the program refined. With G₁ and G₂ the perfect crystals' ballistic conductances, the specific resistance is 1/G − (1/G₁ + 1/G₂)/2, a formula that takes the arriving electrons' directions to be randomised. G is both spins' sum, as if they mixed freely in the crystals. 1 fΩ m² is 10⁻¹⁵ Ω m². In r²SCAN, PBEsol and LDA we left out the program's second self-consistent run, at 300 K and on refined k-points.", "structure_found_by": "The clean boundary is flat, ordered and at 0 K. 9,967 trials on interatomic potentials, ranked by the learned potential PET-MAD, proposed its forms. r²SCAN relaxed the best in a periodic bicrystal, whose boundaries are about 13 Å apart, and this is the lowest that ended soundly, or the simplest that ties with it. It was then set between two perfect crystals at r²SCAN's lattice, which were held at the offset of that bicrystal's grains, and r²SCAN relaxed the 24 Å between them again, in a slab with about 7 Å or more of each.", "tests": "On 15 ordered grain boundaries in 11 conductors, 25 Å of each crystal in the slab changed the resistance by at most 0.5%. Relaxing a region about 10 Å thicker around each of those boundaries changed its resistance by at most 2%. As a second code, SIESTA with TBtrans repeated 200 of our smaller ordered boundaries in PBEsol, on the same structures and by the same formula. Of those, 95 had a guest, and 183 were drawn at random. It gave no result on 2 more. Our DFT code's whole resistance differed from SIESTA's by a median 1.3%, and by at most 20%.", "lab_check": "This method missed its lab check. As a share of what measured polycrystals show for each boundary crossed, which is itself uncertain by up to twofold, the median resistance of clean coincidence boundaries was about 90% in Al, 20% in Cu and 20% in Ni. Against less certain measurements it was about 50% in Au and 80% in Mo. Aluminium's coherent twin resisted 9 times as much as in its one measurement, in each of two programs. Earlier studies by this method missed too, as real boundaries in bulk metals resisted more than the calculated ones.", "doubts": ["Some of these results are doubtful; see the notes after them."], "results": {"r²SCAN": {"specific_resistance_fOhm_m2": 3.18, "conductance_per_fOhm_m2": 0.2059, "perfect_crystal's_ballistic_conductance_per_fOhm_m2": 0.597, "percent_of_channels_reflected": 65.5, "specific_resistance_by_spin_fOhm_m2": {"up": 5.55, "down": 7.35}, "program's_estimate_of_the_k_sum's_error_in_the_conductance_percent": 0.9}, "PBEsol": {"specific_resistance_fOhm_m2": 2.44, "conductance_per_fOhm_m2": 0.247, "perfect_crystal's_ballistic_conductance_per_fOhm_m2": 0.623, "percent_of_channels_reflected": 60.3, "specific_resistance_by_spin_fOhm_m2": {"up": 4.88, "down": 4.88}, "program's_estimate_of_the_k_sum's_error_in_the_conductance_percent": 0.8}, "LDA": {"specific_resistance_fOhm_m2": 2.4, "conductance_per_fOhm_m2": 0.2505, "perfect_crystal's_ballistic_conductance_per_fOhm_m2": 0.629, "percent_of_channels_reflected": 60.2, "specific_resistance_by_spin_fOhm_m2": {"up": 4.82, "down": 4.82}, "program's_estimate_of_the_k_sum's_error_in_the_conductance_percent": 0.8}}, "range_across_methods_as_percent_of_their_mean": 29.1, "resistivity_that_one_such_boundary_across_a_line_every_10_nm_would_add_uOhm_cm": {"r²SCAN": 31.8, "PBEsol": 24.4, "LDA": 24.0}, "copper_calculated_likewise": {"boundary": "Σ5 (210)[001] symmetric tilt boundary", "specific_resistance_fOhm_m2": {"r²SCAN": 0.142, "PBEsol": 0.14, "LAK": 0.146}, "this_boundary's_over_that": {"r²SCAN": 22, "PBEsol": 17}}, "the_boundary": {"about": "In r²SCAN, for the clean boundary in the periodic bicrystal. A bond joins atoms within 3.52 Å. An atom is disturbed if its neighbours lie, as a root mean square, over a tenth of the shortest bond from their places in either grain. The grains are distorted even in their middles, so the bicrystal's two boundaries interact. ", "lattice_constants_A": [2.936, 2.936, 4.638], "energy_J_m2": 0.61, "excess_volume_A3_per_A2": 0.15, "repeat's_area_A2": 41.5, "the_boundary's_plane_is": "no mirror or glide plane", "disturbed_atoms_per_nm2": 31.3, "net_bonds_missing_per_nm2": 9.6, "shortest_distances_A": {"bicrystal": {"Ti–Ti": 2.53}, "bulk": {"Ti–Ti": 2.87}}}, "its_electrons": {"method": "r²SCAN", "percent_reflected_at_0.15_eV_below_the_Fermi_level_at_it_and_0.15_eV_above": [61, 66, 64], "least_and_most_moment_muB": {"Ti": [-0.37, 0.58]}}, "structure": {"repeat_in_the_plane_A": [[2.9357, 0.0, 0.0], [-1.4679, 14.1453, 0.0]], "lower_crystal": {"fills_the_heights_below_A": 0.333, "vectors_A": [[-2.9357, 0.0, 0.0], [-1.4679, -14.1453, 0.0], [0.0, -4.5628, 0.8337]], "atoms_A": [["Ti", -0.734, 13.664, 5.127], ["Ti", 0.734, 11.535, 6.377]]}, "atoms_between_A": [["Ti", 2.202, 1.029, 0.539], ["Ti", -0.734, 8.184, 0.961], ["Ti", 0.734, 10.611, 1.375], ["Ti", 2.202, 3.616, 1.786], ["Ti", 0.734, 6.054, 2.217], ["Ti", 0.734, 13.194, 2.633], ["Ti", 0.734, 1.481, 3.045], ["Ti", 0.734, 8.629, 3.464], ["Ti", -0.734, 11.06, 3.875], ["Ti", 0.734, 4.066, 4.274], ["Ti", 2.202, 6.51, 4.735], ["Ti", -0.734, 13.651, 5.141], ["Ti", 2.202, 1.935, 5.549], ["Ti", -0.734, 9.072, 5.974], ["Ti", 0.734, 11.516, 6.359], ["Ti", 2.202, 4.518, 6.74], ["Ti", 0.734, 6.97, 7.276], ["Ti", 2.202, -0.027, 7.648], ["Ti", 0.734, 2.385, 8.057], ["Ti", 0.734, 9.491, 8.488], ["Ti", -0.734, 11.969, 8.803], ["Ti", 0.734, 4.976, 9.17], ["Ti", -0.734, 7.376, 9.972], ["Ti", 0.734, 0.477, 10.196], ["Ti", 2.202, 2.916, 10.555], ["Ti", -0.734, 10.025, 10.913], ["Ti", 0.734, 12.38, 11.215], ["Ti", 0.734, 5.307, 11.677], ["Ti", 0.734, 8.167, 12.408], ["Ti", 2.202, 1.256, 12.659], ["Ti", -0.734, 13.176, 13.351], ["Ti", -0.734, 10.5, 13.765], ["Ti", 2.202, 6.102, 13.894], ["Ti", 0.734, 3.588, 13.929], ["Ti", 0.734, 8.214, 15.051], ["Ti", 0.734, 0.943, 15.231], ["Ti", 0.734, 12.559, 15.676], ["Ti", 0.734, 5.502, 16.242], ["Ti", 2.202, 3.077, 16.459], ["Ti", 0.734, 10.094, 16.891], ["Ti", -0.734, 7.665, 17.453], ["Ti", 2.202, 0.502, 17.713], ["Ti", -0.734, 12.196, 18.195], ["Ti", 2.202, 5.039, 18.662], ["Ti", 0.734, 2.609, 18.991], ["Ti", -0.734, 9.635, 19.447], ["Ti", 0.734, 7.18, 19.914], ["Ti", 0.734, 0.032, 20.245], ["Ti", 0.734, 11.747, 20.714], ["Ti", 0.734, 4.576, 21.137], ["Ti", 2.202, 2.146, 21.509], ["Ti", 0.734, 9.162, 21.958], ["Ti", 2.202, 6.714, 22.386], ["Ti", 0.734, 13.719, 22.771], ["Ti", -0.734, 11.288, 23.208], ["Ti", 2.202, 4.117, 23.624], ["Ti", 0.734, 1.695, 24.03], ["Ti", -0.734, 8.693, 24.46]], "upper_crystal": {"fills_the_heights_above_A": 24.664, "vectors_A": [[2.9357, 0.0, 0.0], [1.4679, 14.1453, 0.0], [0.0, 4.5628, 0.8337]], "atoms_A": [["Ti", 2.202, 0.481, 17.787], ["Ti", 0.734, 2.61, 19.037]]}}, "notes_on_the_results": {"doubts": ["In PBEsol and LDA: the program warned of lost moment."]}, "run_times": ["r²SCAN relaxation between two leads, in our DFT code (92 atoms): 42 s on one H100.", "r²SCAN transmission in our DFT code (130 atoms): 191 s on one H100.", "PBEsol transmission in our DFT code (130 atoms): 206 s on one H100.", "LDA transmission in our DFT code (130 atoms): 198 s on one H100."]}